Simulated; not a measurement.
{"defect": "interstitial O", "place": "9.0 Å into the Si from interface 2, Si(111) under SiO₂", "stack": "SiO₂ on Si(111)", "series": ["interstitial O in a stack of SiO₂ on Si(111), by its depth at interface 2, Si(111) under SiO₂"], "model": "The clean cell has 273 atoms and is 11.5 × 13.3 Å in the plane. It repeats 18 Å of Si and 12 Å of amorphous SiO₂, with no vacuum. In the plane the Si has r²SCAN's lattice constant (a = 5.444 Å). The film is one small, fully bonded network of about 2.3 g/cm³, which stands in for the glass. The channel's atoms with one, two and three bonds to O number 10, 1 and 0 at interface 1, and 10, 0 and 0 at interface 2. The cell is one of 48 networks that were annealed by switching bonds under a model of springs, with six H atoms on chosen sorts of site. The learned potential PET-MAD relaxed the lowest, and r²SCAN chose among eight for a low energy, a clean gap, a small field in the channel and a usual density. The cell was aged until 47 anneals and pushes with PET-MAD proposed nothing that r²SCAN put 0.01 eV lower. r²SCAN then relaxed its atoms and its period. A real interface has many local structures, and this is only one.", "method": "Plane-wave PAW DFT in our DFT code, with waves that fade out about a cutoff of 510 eV and end at 561, the one k-point (¼, ¼, ¼) and 0.01 eV of Gaussian smearing. The meta-GGA r²SCAN and the screened hybrid HSE06 each relaxed all the atoms, at a fixed lattice. The learned potential PET-MAD, which knows no charge, relaxed 68 starts near this site and proposed 29 forms. Rough neutral single points, and then the relaxed states' orbitals, suggested which charges could be stable with the Fermi level between about -0.2 and 1.4 eV on HSE06's scale below. No charge past ±4 was tried, nor past ±2 in a cell that differs from the clean one only by an O atom or an added H. r²SCAN relaxed the likeliest forms, and some that were built by rule, with the charge +1, 0 or −2. In each charge that it held, it also relaxed any new form among the lowest two that another learned potential found from those forms and 32 or more distortions. That search had two rounds, whose starts and forms are counted together, repeats included. The second had more and other distortions, and handed up to twice as many forms to r²SCAN. HSE06 relaxed the lowest of them and further starts, with the charge +1 or 0. Each charge's lowest state was then solved again, in every functional, with a free spin and a search for lower electronic states. A charge counts only if it stays at the defect. Its periodic images are removed by this study's own solution of Komsa and Pasquarello's model, with a Gaussian charge and a fitted dipole between layers of calculated permittivity, lined up at the far atoms. As a check, HSE06 relaxed each state again in a cell of twice the area, without that search. A layer's band edges are calculated apart, in the same functional on a k-mesh, and lined up by the potential at its inner atoms. They are the bulk material's, and lack a thin layer's confinement, though a monolayer's are those of the lone sheet. A crystal's have r²SCAN's shift from spin–orbit coupling, which nothing else has, and a glass's lie in the tails of its bands. No energy has vibrations or temperature.", "known_errors": "Against 10 measured levels of dangling bonds at Si and SiC under SiO₂, HSE06 was 0.58 eV off on average (28% of the gap). That failed our check, as it did no better between like cases than predicting no change. On Si its +1/0 levels were on average 0.31 eV too low (28%), and its 0/−1 levels 0.13 eV too high (12%). On SiC those of a C adatom over a second-layer C, which may not be the measured centre, were 2.01 eV too high (62%). Against 46 measured levels of main-group defects in bulk crystals, placed in the middle of such stacks' channels, HSE06 gave a value for 43, and was 0.13 eV off on average (7% of the gap). That missed our marks, but beat predicting no change between like cases. Against 24 measured levels of transition metals placed likewise, HSE06 was 0.18 eV off on average (13% of the gap). That passed our check. Against 9 measured levels in insulators, which are less surely assigned, HSE06 gave a value for 7, and was 0.54 eV off on average (8% of the insulator's calculated gap), mostly too low. That missed our marks, but beat predicting no change between like cases. Against 36 measured valence offsets at insulators, HSE06 was 0.73 eV off on average (36% of their size), mostly too low. That missed our marks, but beat predicting no change between like cases. HSE06's isotropic hyperfine couplings were a median of 22% from 9 measured ones. That missed our marks, but beat predicting no change between like cases. This stack's HSE06 barrier for holes from Si into amorphous SiO₂, as a mean over its interfaces, is 0.90 eV (20%) under the median of 4 laboratories' measurements. This stack's HSE06 barrier for electrons from the valence edge of Si into amorphous SiO₂, as a mean over its interfaces, is 0.34 eV (8%) under the median of 2 laboratories' measurements. A 4×4 k-mesh moved r²SCAN's formation energies of seven defects by up to 0.03 eV (about 1%) in a stack on Si that is 12 Å wide, and a Si vacancy's by 0.18 eV (about 5%) in one of 11 Å. The search for forms had one round unless the method says two, and it can miss a lower one, above all in a glass. After one round, a harder search put some charge over 0.1 eV lower in r²SCAN in 18 of 70 random defects, by 0.55 eV on average (19% of those formation energies) and up to 1.3. After two, a third round did so in 8 of 50 others, by 0.47 eV on average (23% of those formation energies) and up to 1.0. A state with fewer than two unpaired electrons had our DFT code's light search for lower electronic states, and its standard one lowered none of 180 such states. In 139 defects, VASP's r²SCAN levels on the same structures differed by 0.02 eV on average (0.8% of the first layer's HSE06 gap).", "notes": ["None of the other charges that were tried gave HSE06 a deep level in that range. This cell can't show a shallow level."], "conventions": "Edges, levels and orbitals count from each functional's own valence edge of Si, where that layer comes nearest to the defect. A formation energy has the Fermi level there, and exchanges atoms with O₂ molecules. Atoms keep their numbers in the clean stack. The near atoms' places count from the defect's centre, with z across the layers. Each is at its periodic image nearest that, so a bond may cross the cell's edge. An IAO charge is an atom's charge in our DFT code's intrinsic atomic orbitals.", "band_edges_eV": {"HSE06": {"Si": {"valence": 0.0, "conduction": 1.13}, "amorphous SiO₂": {"valence": -3.65, "conduction": 3.83}}, "HISS": {"Si": {"valence": 0.0, "conduction": 1.41}, "amorphous SiO₂": {"valence": -4.15, "conduction": 4.39}}, "TASK": {"Si": {"valence": 0.0, "conduction": 1.0}, "amorphous SiO₂": {"valence": -3.4, "conduction": 5.09}}, "r²SCAN": {"Si": {"valence": 0.0, "conduction": 0.76}, "amorphous SiO₂": {"valence": -3.06, "conduction": 3.3}}, "G₀W₀ from HSE06, in the bulk crystal, on HSE06's scale, with no like correction to the defect's levels": {"known_error": "G₀W₀'s edges aren't shown to be better than the hybrids'. It has no vertex terms or vibrations, its gap of Si is 1.41 eV, or 26% over the 1.12 measured at room temperature, and a start from r²SCAN made seven crystals' gaps 6 to 15% narrower.", "Si": {"valence": -0.55, "conduction": 0.86}}}, "lowest held charges as the Fermi level rises through the gap of Si": {"HSE06": ["0"], "HISS": ["0"], "TASK": ["0"], "r²SCAN": ["0"]}, "charge_states": [{"charge": "0", "formation_energy_eV": {"HSE06": -2.6, "HISS": -2.83, "r²SCAN": -2.79}, "in_HSE06": {"net_spin_moment_mu_B": 0, "atoms": [{"atom": "O274", "bonds_angstrom": {"Si64": 1.618, "Si76": 1.618}, "bond_angles_degrees": [155.5], "iao_charge": -0.92}, {"atom": "Si64", "bonds_angstrom": {"O274": 1.618, "Si55": 2.331, "Si53": 2.331, "Si49": 2.336}, "bond_angles_degrees": [98.1, 98.3, 113.1, 114.1, 114.2, 116.6], "iao_charge": 0.56, "iao_charge_in_the_clean_stack": 0.0}, {"atom": "Si76", "bonds_angstrom": {"O274": 1.618, "Si95": 2.338, "Si91": 2.339, "Si85": 2.339}, "bond_angles_degrees": [93.0, 106.8, 107.2, 114.8, 115.8, 116.0], "iao_charge": 0.56, "iao_charge_in_the_clean_stack": 0.0}], "new_bonds_angstrom": {"Si64–O274": 1.62, "Si76–O274": 1.62}, "broken_bonds_angstrom": {"Si64–Si76": 3.16}, "largest_move_of_a_host_atom_angstrom": {"within 5 Å": 0.41, "beyond": 0.1}, "included_correction_for_periodic_images_eV": 0.0, "near_atoms_angstrom": {"O274": [0.0, 0.0, 0.0], "Si64": [0.3, 0.18, -1.58], "Si76": [0.29, 0.18, 1.58], "Si95": [-1.67, -0.95, 2.19], "Si53": [0.35, -2.08, -2.16], "Si55": [-1.63, 1.36, -2.15], "Si91": [2.3, -0.95, 2.03], "Si85": [0.33, 2.47, 2.03], "Si49": [2.28, 1.33, -2.02], "Si84": [-1.56, -3.09, 1.18], "Si68": [-3.46, 0.19, -1.2], "Si80": [-3.47, 0.19, 1.18], "Si72": [-1.56, -3.1, -1.2], "Si81": [2.23, -3.13, 1.14], "Si78": [-1.57, 3.53, 1.14], "Si69": [2.25, -3.12, -1.23], "Si66": [-1.57, 3.53, -1.22]}}, "change of HSE06's formation energy in a cell of twice the area, eV": 0.0, "higher_forms_without_the_electronic_search": {"r²SCAN": [{"eV_higher": 0.08, "net_spin_moment_mu_B": 0, "new_bonds_angstrom": {"Si53–O274": 1.61, "Si64–O274": 1.61}, "broken_bonds_angstrom": {"Si53–Si64": 3.19}}, {"eV_higher": 0.12, "net_spin_moment_mu_B": 0, "new_bonds_angstrom": {"Si55–O274": 1.62, "Si68–O274": 1.62}, "broken_bonds_angstrom": {"Si55–Si68": 3.17}}, {"eV_higher": 3.35, "net_spin_moment_mu_B": 0, "new_bonds_angstrom": {"Si64–O274": 1.73, "Si68–O274": 1.71}, "broken_bonds_angstrom": {"Si50–Si68": 2.73}}]}}], "to_add_to_HSE06's_formation_energies_eV": {"with O from amorphous SiO₂ that is in equilibrium with the element Si": 4.29}, "charges_tried_and_not_held": {"HSE06": {"+1": "a hole lay in the stack's own filled states, wholly or in part"}, "r²SCAN": {"+1": "a hole lay in the stack's own filled states, wholly or in part"}}, "agreement_of_the_functionals": {"formation_energies_of_one_sign": "1 of 1"}, "run_times": ["r²SCAN relaxation in our DFT code (273 atoms): 68 s on 16 vCPUs (AMD EPYC).", "search of the defect's forms with the learned potential PET-MAD, 2 runs (274 atoms): 442 to 499 s each on 16 vCPUs (AMD EPYC, Intel Xeon).", "r²SCAN single point with a search for lower states in our DFT code (273 atoms): 159 s on 16 vCPUs (AMD EPYC).", "r²SCAN rough single points on the proposed forms in our DFT code, 8 runs (274 atoms): 84 to 158 s each on 16 vCPUs (AMD EPYC 9755).", "r²SCAN relaxation in our DFT code, 10 runs (274 atoms): 11 to 16 s each on one H100.", "relaxations with a learned potential, and not DFT, 2 runs (274 atoms): 7 to 12 s each on one shared H100.", "r²SCAN single point with a search for lower states in our DFT code (274 atoms): 12 s on one H100.", "HSE06 relaxation in our DFT code (273 atoms): 340 s on 16 vCPUs (AMD EPYC).", "HSE06 single point with a search for lower states in our DFT code (273 atoms): 35 s on one H200.", "HSE06 relaxation in our DFT code, 3 runs (274 to 547 atoms): 15 to 41 s each on one H100.", "HSE06 single point with a search for lower states in our DFT code (274 atoms): 37 s on one H100.", "HISS single point with a search for lower states in our DFT code (274 atoms): 51 s on one H100.", "HISS single point with a search for lower states in our DFT code (273 atoms): 85 s on one H200.", "TASK single point with a search for lower states in our DFT code (274 atoms): 13 s on one H100.", "TASK single point with a search for lower states in our DFT code (273 atoms): 125 s on 16 vCPUs (AMD EPYC).", "HSE06 relaxation in our DFT code (546 atoms): 43 s on one H200."]}